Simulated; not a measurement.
{"formula": "CsNa3I4", "space_group": "Cmmm", "property": "electric field gradients and quadrupole couplings", "method": {"name": "r²SCAN+rVV10", "program": "dft", "known_error": "In our tests on 74 crystals, 83 quadrupole couplings of various elements lay typically 10% from the measured ones, and within 25% four times in five, though small ones can be far off."}, "notes": ["The gradients are for atoms at rest. Vzz is the tensor's principal value of largest size. A coupling is the size of eQVzz/h, for the isotope's tabulated quadrupole moment Q (Stone, IAEA, INDC(NDS)-0833, 2021). A site's number counts its element's sites in the structure's order.", "Spin–orbit coupling is left out, which can move the gradients at and beside I. In our tests it moved some heavy elements' by next to nothing, and Bi's in Bi₂Se₃ by over half.", "The remaining notes are on the crystal's structure and ground state.", "The gap of a halide in r²SCAN+rVV10 is typically 25 to 35% too narrow, by our tests.", "With spin–orbit coupling a gap in r²SCAN+rVV10 is usually too narrow, so it needn't be nearer the real one than the gap without."], "values": {"sites": {"Cs": {"Vzz_1e21_V_per_m2": 3.82, "asymmetry": 0.68, "isotope": "133Cs", "quadrupole_coupling_size_MHz": 0.317, "highest_NQR_line_MHz": 0.065}, "Na1": {"Vzz_1e21_V_per_m2": -0.145, "asymmetry": 0.33, "isotope": "23Na", "quadrupole_coupling_size_MHz": 0.365, "highest_NQR_line_MHz": 0.186}, "Na2": {"Vzz_1e21_V_per_m2": -0.198, "asymmetry": 0.61, "isotope": "23Na", "quadrupole_coupling_size_MHz": 0.497, "highest_NQR_line_MHz": 0.264}, "I1": {"Vzz_1e21_V_per_m2": 8.31, "asymmetry": 0.29, "Vzz_axis": "along b (towards a neighbouring Na)", "isotope": "127I", "quadrupole_coupling_size_MHz": 138, "highest_NQR_line_MHz": 40.8}, "I2": {"Vzz_1e21_V_per_m2": -8.14, "asymmetry": 0.44, "Vzz_axis": "along b (towards a neighbouring Na)", "isotope": "127I", "quadrupole_coupling_size_MHz": 135, "highest_NQR_line_MHz": 39.2}}}, "structure": {"cell": {"a": 9.747, "b": 13.562, "c": 4.702}, "sites": [["Cs", "2a", 0, 0, 0], ["Na", "2b", 0.5, 0, 0], ["Na", "4f", 0.25, 0.25, 0.5], ["I", "4h", 0.2842, 0, 0.5], ["I", "4i", 0, 0.2667, 0]], "relaxed_in": "r²SCAN+rVV10", "starting_structure": "a calculated one from the Alexandria database"}, "ground_state": {"method": "r²SCAN+rVV10", "program": "dft", "energy_above_hull_meV_per_atom": 67, "magnetic_order": "none"}, "notes_on_the_results": {"notes": ["By Löwdin's projections, I1's p orbital along the axis of Vzz holds 1.87 electrons, and the two across it 1.85 each on average; I2's p orbital along the axis of Vzz holds 1.86 electrons, and the two across it 1.88 each on average. These counts move charge from anions to cations, so they compare only between sites with like neighbours, and to about 0.03 electron. In our tests an imbalance of under 0.2 electron followed the gradient poorly."]}, "run_times": {"this_property": ["r²SCAN+rVV10 single point with electric field gradients (8 atoms, 120 k-points): 31 s on 4 vCPUs (Intel Xeon).", "r²SCAN+rVV10 single point (8 atoms, 120 k-points): 42 s on 4 vCPUs (Intel Xeon).", "Together these used 4.9 vCPU-minutes."]}}